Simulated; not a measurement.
{"formula": "Zn2SnSiAs4", "space_group": "I-4", "property": "infrared spectrum", "method": {"name": "r²SCAN, from the harmonic vibrations at Γ and the Born charges", "program": "dft", "known_error": "In our tests of r²SCAN on 200 measured infrared and Raman lines of 41 crystals, half of the frequencies were within 1.6% and nine in ten within 7%, soft ones worst, but no intensity was compared with a measurement."}, "notes": ["By symmetry, the optical modes are 3A, seen in Raman spectra alone; and 6B + 6E, seen in both Raman and infrared spectra.", "The lines are at their harmonic, transverse frequencies. Stability away from Γ wasn't calculated. Intensities are areas, averaged over directions and for a mole of the formula as it's written. A relative one has the largest as 100, and is null where symmetry forbids the line. Brackets give the direction of the field that is absorbed. Only the main shares of the kinetic energy are given. A line with no motion named may still stretch bonds.", "The values leave out spin–orbit coupling."], "structure": {"cell": {"a": 5.731, "c": 11.359}, "sites": [["Zn", "2a", 0, 0, 0], ["Zn", "2c", 0, 0.5, 0.25], ["Sn", "2b", 0, 0, 0.5], ["Si", "2d", 0, 0.5, 0.75], ["As", "8g", 0.2298, 0.2454, 0.8672]], "relaxed_in": "r²SCAN", "starting_structure": "a calculated one from the Open Quantum Materials Database"}, "values": {"infrared_active_lines": 12, "strongest_line_cm-1": 376, "its_intensity_km_per_mol": 482, "total_intensity_km_per_mol": 1469, "highest_polar_longitudinal_frequency_cm-1": 384, "lines": [{"frequency_cm-1": 73, "symmetry": "E (⊥ c)", "relative_intensity": 0, "raman_active": true, "kinetic_energy": "As 41%, Zn 41%, Sn 15%"}, {"frequency_cm-1": 89, "symmetry": "B (∥ c)", "relative_intensity": 0, "raman_active": true, "kinetic_energy": "Sn 35%, Zn 35%, As 30%"}, {"frequency_cm-1": 108, "symmetry": "B (∥ c)", "relative_intensity": 0, "raman_active": true, "kinetic_energy": "Zn 56%, As 34%"}, {"frequency_cm-1": 109, "symmetry": "E (⊥ c)", "relative_intensity": 3, "raman_active": true, "kinetic_energy": "As 44%, Zn 28%, Sn 22%"}, {"frequency_cm-1": 185, "symmetry": "E (⊥ c)", "relative_intensity": 33, "raman_active": true, "kinetic_energy": "Zn 63%, As 23%", "motion": "stretches Zn–As"}, {"frequency_cm-1": 190, "symmetry": "A", "relative_intensity": null, "raman_active": true, "kinetic_energy": "As 100%"}, {"frequency_cm-1": 193, "symmetry": "A", "relative_intensity": null, "raman_active": true, "kinetic_energy": "As 100%"}, {"frequency_cm-1": 214, "symmetry": "A", "relative_intensity": null, "raman_active": true, "kinetic_energy": "As 100%"}, {"frequency_cm-1": 216, "symmetry": "B (∥ c)", "relative_intensity": 12, "raman_active": true, "kinetic_energy": "As 36%, Zn 35%, Sn 25%"}, {"frequency_cm-1": 222, "symmetry": "E (⊥ c)", "relative_intensity": 8, "raman_active": true, "kinetic_energy": "As 60%, Zn 33%", "motion": "stretches Zn–As"}, {"frequency_cm-1": 228, "symmetry": "B (∥ c)", "relative_intensity": 39, "raman_active": true, "kinetic_energy": "As 63%, Zn 27%", "motion": "stretches Zn–As"}, {"frequency_cm-1": 234, "symmetry": "E (⊥ c)", "relative_intensity": 62, "raman_active": true, "kinetic_energy": "As 62%, Sn 25%"}, {"frequency_cm-1": 250, "symmetry": "B (∥ c)", "relative_intensity": 3, "raman_active": true, "kinetic_energy": "As 69%, Zn 23%", "motion": "stretches Zn–As"}, {"frequency_cm-1": 373, "symmetry": "B (∥ c)", "relative_intensity": 45, "raman_active": true, "kinetic_energy": "Si 82%, As 17%", "motion": "stretches Si–As"}, {"frequency_cm-1": 376, "symmetry": "E (⊥ c)", "relative_intensity": 100, "raman_active": true, "kinetic_energy": "Si 82%, As 18%", "motion": "stretches Si–As"}]}, "ground_state": {"method": "r²SCAN", "program": "dft", "energy_above_hull_meV_per_atom": 7, "magnetic_order": "none"}, "notes_on_the_results": {"notes": ["The Born charges, as means over directions and each element's atoms, are 1.87 for Zn, 2.35 for Sn, 1.87 for Si and −1.99 for As.", "The remaining notes are on the crystal's structure and ground state.", "At its size, the gap in r²SCAN is typically 20 to 40% too narrow, by our tests, and can be under half the real one."]}, "run_times": {"this_property": ["r²SCAN DFPT Γ-point phonons, permittivity and Born charges with their ground state (8 atoms, 128 k-points, 1,920-point non-uniform k-mesh for the field's response in a reduced basis): 13 min on 16 vCPUs (AMD EPYC)."]}}